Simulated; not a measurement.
{"formula": "NaGdTeS", "space_group": "R3m", "property": "relaxed structure and formation energy", "method": {"name": "r²SCAN+rVV10", "program": "dft"}, "notes": ["A learned potential took the relaxation's first steps, and DFT finished it. No distortion of lower symmetry was looked for, except any that an order of spins or orbitals brings, so the crystal may be unstable against one.", "The values with spin–orbit coupling rest on a further run, with no atom moved and the spins started along c. All the others leave it out.", "The hull is built from a list of measured and predicted phases of these elements, in the same method. Most of those were relaxed by a learned potential and then loosely by DFT, which in a few left the potential's cell as it was.", "Our list of phases has no other structure of this formula, so none was compared.", "Its gap is called direct or indirect in the zone of the magnetic cell, which is 4 times as large as the crystal's primitive cell and folds its bands.", "The gap in r²SCAN+rVV10 is typically 20 to 30% too narrow, by our tests.", "With spin–orbit coupling a gap in r²SCAN+rVV10 is usually too narrow, so it needn't be nearer the real one than the gap without.", "r²SCAN+rVV10 can choose the wrong magnetic order, or give one to a crystal that really has none."], "values": {"formation_energy_eV_per_atom": -1.792, "energy_above_hull_meV_per_atom": 36, "cohesive_energy_eV_per_atom": 4.54, "band_gap_eV": 1.55, "gap_is_direct": true, "least_direct_gap_eV": 1.55, "density_g_per_cm3": 5.24, "volume_Å3_per_atom": 26.94, "magnetic_order": "antiferromagnetic", "kind_of_order_is_decided_in_this_method": true, "net_moment_μB_per_formula_unit": 0.0, "formation_energy_with_spin_orbit_eV_per_atom": -1.789, "band_gap_with_spin_orbit_eV": 1.33, "dimensions_of_bonding": 3, "is_polar": true, "nearest_neighbours_Å": {"Gd–S": 2.8, "Na–S": 3.0, "Gd–Te": 3.08}, "neighbours": {"Na": "3 S at 3.00 Å and 3 Te at 3.14 Å [NaS₃Te₃ octahedron, angles 84 to 93°]", "Gd": "3 S at 2.80 Å and 3 Te at 3.08 Å [GdS₃Te₃ octahedron, angles 86 to 97°]", "Te": "3 Gd at 3.08 Å and 3 Na at 3.14 Å", "S": "3 Gd at 2.80 Å and 3 Na at 3.00 Å"}, "shortest_distances_of_other_pairs_Å": {"Na–Gd": 3.98}, "lowest_mixture_of_other_formulas": [{"formula": "NaGdS2", "space_group": "R-3m", "share_of_atoms": 0.5, "formation_energy_eV_per_atom": -2.108, "structure_is_from": "the Materials Project"}, {"formula": "NaGdTe2", "space_group": "R-3m", "share_of_atoms": 0.5, "formation_energy_eV_per_atom": -1.548, "structure_is_by_analogy": true}], "energy_above_that_mixture_meV_per_atom": 36}, "structure": {"cell": {"a": 4.206, "c": 21.102}, "sites": [["Na", "3a", 0, 0, 0], ["Gd", "3a", 0, 0, 0.4826], ["Te", "3a", 0, 0, 0.2388], ["S", "3a", 0, 0, 0.7498]], "relaxed_in": "r²SCAN+rVV10", "before_relaxation": {"source": "a calculated one from the Open Quantum Materials Database", "space_group": "R3m", "cell": {"a": 4.218, "c": 21.332}, "sites": [["Na", "3a", 0, 0, 0], ["Gd", "3a", 0, 0, 0.4825], ["Te", "3a", 0, 0, 0.2389], ["S", "3a", 0, 0, 0.7503]]}}, "notes_on_the_results": {"notes": ["Through its 3 Te and 3 S, Na shares edges with 6 Na and 6 Gd, and corners with 6 Gd. Through its 3 Te and 3 S, Gd shares edges with 6 Na and 6 Gd, and corners with 6 Na.", "The formation energy is relative to bcc Na, ferromagnetic hcp Gd, trigonal Te and orthorhombic S₈."], "on_the_method": {"known_error": "On compounds with a large volume per atom in our tests, it missed measured formation enthalpies by 0.06 eV per atom and volumes by 1.7% on average. Its competing phases and elements may have used any of our builds. Put on one zero, their energies agreed within 0.13 meV per atom in nine of ten, but about one magnetic run in fifty ended in another state."}}, "run_times": {"relaxation_and_ground_state": ["The learned potential PET-OMat, first guess at the structure, which DFT may not use (4 atoms): 11 s on 4 vCPUs (AMD EPYC).", "r²SCAN+rVV10 single point, 10 runs (spin-polarised): from 8 s (4 atoms, 108 k-points) to 28 s (4 atoms, 512 k-points) on 4 vCPUs (Intel Xeon), summing to 2.5 min.", "r²SCAN+rVV10 single point, 2 runs (spin-polarised): 25 s (8 atoms, 256 k-points) and 30 s (16 atoms, 128 k-points) on 16 vCPUs (Intel Xeon).", "r²SCAN+rVV10 relaxation (4 atoms, 108 k-points, spin-polarised, 6 steps): 15 s on 4 vCPUs (Intel Xeon).", "r²SCAN+rVV10 single point with band energies, 3 runs (16 atoms, spin-polarised): from 23 s (16 k-points, bands at 13 k-points) to 1.8 min (128 k-points, bands at 70 k-points) on 16 vCPUs (Intel Xeon), summing to 3.6 min.", "r²SCAN+rVV10+SOC single point with band energies, 2 runs (16 atoms, 16 k-points): 50 s (bands at 13 k-points) and 77 s (with a search for the band edges over many further k-points) on 16 vCPUs (Intel Xeon).", "Together these used 2.0 vCPU-hours."]}}